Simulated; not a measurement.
{"formula": "AgMgGaSe3", "space_group": "Cm", "property": "point defect", "of": {"defect": "Tb on Ag's site"}, "method": {"name": "r²SCAN+rVV10 supercell at one k-point, searched from several starting structures in PBEsol, corrected for its size, and set against HSE06's band edges, with the 4f electrons of Tb held in the core, as many as Tb³⁺ has", "program": "VASP 6.6.1, with our DFT code for the band edges and the permittivity, and pydefect 0.10.1 for the correction", "known_error": "This sort of defect wasn't checked systematically, but donors' levels deeper than 0.1 eV were 0.4 eV from measured ones on average, and anion vacancies' 0.6 eV; any level at which the 4f shell of Tb gains or loses an electron is missing, and so is any charge that needs one; formation energies were 0.5 eV off for Schottky and Frenkel pairs, nearly all in halides, and a like calculation of neutral oxygen vacancies was 0.8 eV off."}, "notes": ["Charges from +2 to 0 were calculated, in a supercell of 48 atoms whose images lie 10.1 Å apart. There, at one mean-value k-point, away from Γ, VASP relaxed twelve defect structures with PBEsol, and then, with r²SCAN+rVV10, the best at each charge that the defect held. A relaxation stops, often at its first step in the second functional, once it is predicted to gain under 4 meV more in the first or 8 meV in the second, and that gain is counted. One that runs out of steps may have up to 50 meV left. The size correction (after Kumagai and Oba) uses a static permittivity of 8.3 to 9.9 by axis.", "Only the nearest neighbours are listed, so longer bonds may be left out.", "The remaining notes are on the crystal's structure and ground state.", "r²SCAN+rVV10 puts Cu's and Ag's filled d levels too high, so such a compound's gap is typically 0.6 to 1.1 eV too narrow, and can close."], "caution": "Some of these results are doubtful; see the notes after them.", "values": {"host_band_gap_eV": 1.3, "stable_charges": [2, 0], "further_charges_may_be_stable": true, "transition_levels": [{"charges": "+2/0", "above_valence_band_eV": 1.06, "below_conduction_band_eV": 0.24}], "formation_energy_with_fermi_level_at_valence_band_top_eV": {"+2": 0.96, "0": 3.07}, "formation_energy_with_fermi_level_in_mid_gap_eV": 2.26, "growth_for_these_energies": {"favours_the_defect": "most", "chemical_potentials_from_elements_at_0_K_eV": {"Tb": -4.64, "Ag": 0.0}, "in_equilibrium_with": ["the phases into which the crystal would decompose, in its place", "elemental Ag", "solid MgSe from the Materials Project", "solid AgGaSe₂ from the Materials Project", "solid Tb₂Se₃ from the Materials Project", "solid MgGa₂Se₄ (structure by analogy)"]}}, "structure": {"cell": {"a": 13.7, "b": 4.051, "c": 6.013, "beta": 115.65}, "sites": [["Ag", "2a", 0, 0, 0], ["Mg", "2a", 0.3271, 0, 0.3167], ["Ga", "2a", 0.6588, 0, 0.6695], ["Se", "2a", 0.1665, 0, 0.4377], ["Se", "2a", 0.4977, 0, 0.7179], ["Se", "2a", 0.8182, 0, 0.0538]], "relaxed_in": "r²SCAN+rVV10", "starting_structure": "a calculated one, made by putting other elements into a structure from the Materials Project or the Crystallography Open Database and relaxing it with the learned potential PET-OMat"}, "ground_state": {"method": "r²SCAN+rVV10", "program": "our DFT code", "energy_above_hull_meV_per_atom": 37, "magnetic_order": "none"}, "notes_on_the_results": {"notes": ["Aligned by the mean electrostatic potential, HSE06's valence-band top lies 0.36 eV below r²SCAN+rVV10's, and its conduction-band bottom 0.22 eV above r²SCAN+rVV10's, whose gap is 0.71 eV with the supercell's settings. Unless it is said below, a deep level stays put while those edges move, so its depth changes by that edge's shift.", "The level (+2/0) takes more than one electron at once, but there the charge +1 lies 0.05 eV higher with its electron self-trapped (and its self-interaction taken out), so near that a negative U isn't shown.", "At a charge of +2, it has 4 Se at 2.69 to 2.77 Å, where Ag had 4 Se at 2.64 Å. At a charge of 0, it has 5 Se at 2.72 to 2.96 Å, where Ag had 4 Se at 2.64 Å, and lies 0.6 Å off the site, and one Se atom has moved 1.4 Å towards the defect's site.", "These energies put the crystal 37 meV per atom above its competing phases of other formulas, so it is taken as level with them, which narrows the chemical potentials' range or fixes them.", "The following capture's numbers are only for information, and aren't settled, since one of its two states is never stable. At a charge of +1 the defect can capture a hole from the valence-band top, which frees 1.10 eV. The atoms then move, by 7.5 amu^½ Å in mass-weighted distance, and give 0.61 eV to phonons, so the emission peaks at 0.49 eV. Of that relaxation, 0.10 eV is the correction for the cell's size, mostly for the ions' polarisation beyond it. The motion and its forces are only those within the cell. By the forces that set off that motion, the phonons' mean energy is 19 meV, and so the Huang–Rhys factor is 32. That makes the band 0.25 eV wide at half its height in the cold, and 0.43 eV at 300 K. The two states' parabolas cross 0.10 eV up, which is the classical barrier to capture without light. Any error in HSE06's gap passes into these energies. This capture is at the level (+2/+1), 1.10 eV above the valence-band top and 0.19 eV below the conduction-band bottom. That isn't among the levels above, since the state at a charge of +1 misses being stable by 0.05 eV where it comes nearest. In that state the electron traps itself. 31% of its orbital is on one Ga, with 37% in all on four Se and 12% on one Tb, up to 4.4 Å away. The Ga's 4 bonds to Se, of 2.37 to 2.47 Å, lengthen by between 0.11 and 0.21 Å.", "The 4f electrons of Tb are held in the core, so any band edge, level or trapping that they would bring is left out. No run was made at a negative charge, since the search stops where PBEsol shows no level of the defect's own for more electrons, so such a state isn't ruled out.", "With the Fermi level at the valence-band top, the formation energy is 2.06 eV at a charge of +1. By these runs that charge is never stable."]}, "run_times": {"this_property": ["Our DFT code, r²SCAN single point, 2 runs (6 atoms): 11 s (64 k-points) and 38 s (243 k-points) on 4 vCPUs (Intel Xeon).", "Our DFT code, r²SCAN single point with band energies, 3 runs (6 atoms): from 9 s (135 k-points, bands at 4 k-points) to 66 s (144 k-points, bands at 283 k-points) on 4 vCPUs, summing to 85 s.", "Our DFT code, HSE06 single point with band energies (6 atoms, 135 k-points, bands at 2 k-points): 62 s on 16 vCPUs (AMD EPYC).", "Our DFT code, r²SCAN DFPT Γ-point phonons, permittivity and Born charges with their ground state (6 atoms, 144 k-points, further k-points of its own for the field's response): 1.7 min on 4 vCPUs (AMD EPYC 9R45).", "pydefect, finite-size charge corrections, 16 runs: 2 to 4 s each on 4 vCPUs (AMD EPYC), summing to 41 s.", "Its runs, timed or not, include those on the perfect crystal, and any on an element, but not those behind its hull of competing phases."]}}